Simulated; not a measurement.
{"formula": "C28H34N8O8S2", "space_group": "P-1", "property": "band gap", "method": {"name": "HSE06, without phonons or spin–orbit coupling, but for the values that name the coupling", "program": "dft", "known_error": ""}, "notes": ["Coordinates of k are in the reciprocal axes of the conventional cell."], "values": {"band_gap_eV": 3.3, "gap_type": "direct", "valence_top_at": "zone-boundary point k = (0.5, 0, 0)", "conduction_bottom_at": "zone-boundary point k = (0.5, 0, 0)", "least_direct_gap_eV": 3.3, "band_gap_with_spin_orbit_eV": 3.3}, "structure": {"cell": {"a": 6.039, "b": 7.249, "c": 17.479, "alpha": 88.76, "beta": 98.18, "gamma": 97.16}, "sites": [["C", "2i", -0.0013, 0.263, 0.303], ["C", "2i", 0.0433, 0.6771, 0.6264], ["C", "2i", 0.0632, 0.2429, 0.0771], ["C", "2i", 0.1254, 0.4359, 0.4205], ["C", "2i", 0.127, 0.2462, 0.7309], ["C", "2i", 0.1425, 0.1994, 0.6559], ["C", "2i", 0.2081, 0.3145, 0.2785], ["C", "2i", 0.3011, 0.2162, 0.7897], ["C", "2i", 0.3363, 0.4843, 0.3965], ["C", "2i", 0.3314, 0.1235, 0.6389], ["C", "2i", 0.3767, 0.4249, 0.3253], ["C", "2i", 0.4756, 0.9846, 0.457], ["C", "2i", 0.4946, 0.9067, 0.3024], ["C", "2i", 0.4891, 0.1404, 0.7731], ["H", "2i", -0.0191, 0.306, 0.744], ["H", "2i", 0.0111, 0.2211, 0.6089], ["H", "2i", 0.0641, 0.5241, 0.0781], ["H", "2i", 0.1317, 0.8234, 0.7338], ["H", "2i", 0.1132, 0.9718, 0.0771], ["H", "2i", 0.2048, 0.7148, 0.6066], ["H", "2i", 0.2357, 0.9238, 0.9217], ["H", "2i", 0.2393, 0.6871, 0.9049], ["H", "2i", 0.2407, 0.2672, 0.2232], ["H", "2i", 0.3263, 0.4487, 0.0791], ["H", "2i", 0.3187, 0.1261, 0.0419], ["H", "2i", 0.3264, 0.8825, 0.443], ["H", "2i", 0.3473, 0.9656, 0.3145], ["H", "2i", 0.3765, 0.8822, 0.181], ["H", "2i", 0.4664, 0.5686, 0.4343], ["H", "2i", 0.4461, 0.1153, 0.4268], ["H", "2i", 0.4611, 0.5348, 0.6938], ["O", "2i", 0.0476, 0.2545, 0.8945], ["O", "2i", 0.3306, 0.0842, 0.5636], ["O", "2i", 0.3749, 0.4831, 0.8906], ["O", "2i", 0.4257, 0.1685, 0.936], ["N", "2i", 0.099, 0.5115, 0.4919], ["N", "2i", 0.1507, 0.795, 0.9114], ["N", "2i", 0.1554, 0.4179, 0.0721], ["N", "2i", 0.1889, 0.1044, 0.0732], ["S", "2i", 0.2869, 0.2849, 0.8848]], "relaxed_in": "r²SCAN+rVV10", "starting_structure": "a measured one from the Crystallography Open Database"}, "ground_state": {"method": "r²SCAN+rVV10", "program": "dft", "energy_above_hull_meV_per_atom": 194, "band_gap_eV": 2.23, "magnetic_order": "none"}, "notes_on_the_results": {"notes": ["The valence bands are as high at a point near k = (0.25, 0.33, −0.17), to within 0.01 eV.", "Spin–orbit coupling doesn't change the gap in r²SCAN on this structure, and so is taken not to change HSE06's."]}, "run_times": {"this_property": ["HSE06 single point with band energies (80 atoms, 12 k-points, bands at 6 k-points): 83 s on 32 vCPUs (Intel Xeon).", "r²SCAN single point, 2 runs (80 atoms): 20 s (60 k-points) and 28 s (16 k-points) on 16 vCPUs.", "r²SCAN single point with band energies, 2 runs (80 atoms, 16 k-points): 16 s (bands at 22 k-points) and 25 s (bands at 60 k-points) on 16 vCPUs (AMD EPYC).", "r²SCAN+SOC single point with band energies (80 atoms, 16 k-points, with a search for the band edges over many further k-points): 28 s on 16 vCPUs (AMD EPYC).", "Together these used 75 vCPU-minutes.", "Of these, the runs added for a study of the band edges with spin–orbit coupling (methods run: r²SCAN, r²SCAN+SOC) used 31 vCPU-minutes.", "A calculation may also rest on runs that weren't added for it."]}}